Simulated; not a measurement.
{"formula": "C31H16BF13N2", "space_group": "P1", "property": "effective masses", "method": {"name": "r²SCAN+rVV10 without spin–orbit coupling or phonons, as the bare bands' conductivity masses, averaged over each edge's carriers at 300 K", "program": "The DFT code and BoltzTraP2 26.3.1"}, "notes": ["A carrier's mass is the harmonic mean over directions.", "The distance to the next band is the least at one k-point, among the states within 0.1 eV of the edge.", "A density-of-states mass gives the effective density of states at 300 K, and can lie under the conductivity mass where a band isn't parabolic."], "caution": "The crystal's structure or ground state is in some doubt; see the notes after the results.", "structure": {"cell": {"a": 7.189, "b": 9.824, "c": 9.965, "alpha": 92.05, "beta": 100.52, "gamma": 109.82}, "sites": [["C", "1a", 0, 0, 0], ["C", "1a", 0.0101, 0.9021, 0.7983], ["C", "1a", 0.0367, 0.5251, 1.0026], ["C", "1a", 0.0635, 0.0871, 0.1326], ["C", "1a", 0.0894, 0.4132, 0.9502], ["C", "1a", 0.0977, 0.8889, 0.6868], ["C", "1a", 0.1787, 0.2625, 0.3807], ["C", "1a", 0.1985, 0.6495, 0.0929], ["C", "1a", 0.237, 0.3541, 0.515], ["C", "1a", 0.2496, 0.1091, 0.2195], ["C", "1a", 0.2936, 0.9793, 0.6813], ["C", "1a", 0.3065, 0.1959, 0.3431], ["C", "1a", 0.3703, 0.8763, 0.4583], ["C", "1a", 0.4186, 0.9759, 0.586], ["C", "1a", 0.5864, 0.1603, 0.755], ["C", "1a", 0.6011, 0.0882, 0.635], ["C", "1a", 0.6284, 0.7297, 0.7247], ["C", "1a", 0.692, 0.4043, 0.8867], ["C", "1a", 0.7405, 0.2881, 0.8374], ["C", "1a", 0.7451, 0.5658, 0.3512], ["C", "1a", 0.7844, 0.7124, 0.336], ["C", "1a", 0.8025, 0.9056, 0.9408], ["C", "1a", 0.806, 0.841, 0.8162], ["C", "1a", 0.8207, 0.5253, 0.4756], ["C", "1a", 0.8389, 0.5221, 0.9695], ["C", "1a", 0.8973, 0.8156, 0.4457], ["C", "1a", 0.9424, 0.2962, 0.8669], ["C", "1a", 0.937, 0.6307, 0.5825], ["C", "1a", 0.9334, 0.1516, 0.1734], ["C", "1a", 0.9775, 0.7779, 0.5706], ["C", "1a", 0.9916, 0.2401, 0.2959], ["H", "1a", 0.2435, 0.4154, 0.9765], ["H", "1a", 0.2584, 0.8953, 0.3787], ["H", "1a", 0.3105, 0.7617, 0.4753], ["H", "1a", 0.3498, 0.0581, 0.1901], ["H", "1a", 0.4499, 0.2116, 0.4103], ["H", "1a", 0.5063, 0.8945, 0.4167], ["H", "1a", 0.4905, 0.7234, 0.7595], ["H", "1a", 0.5385, 0.4019, 0.8595], ["H", "1a", 0.6111, 0.7537, 0.6181], ["H", "1a", 0.641, 0.622, 0.7259], ["H", "1a", 0.6726, 0.8866, 0.9869], ["H", "1a", 0.7308, 0.1198, 0.5873], ["H", "1a", 0.7887, 0.1351, 0.1072], ["H", "1a", 0.8, 0.6115, 1.0072], ["H", "1a", 0.8915, 0.2914, 0.3251], ["H", "1a", 0.9826, 0.2081, 0.8276], ["B", "1a", 0.3492, 0.0942, 0.9286], ["N", "1a", 0.1241, 0.9981, 0.9133], ["N", "1a", 0.4011, 0.0938, 0.7834], ["F", "1a", 0.12, 0.292, 0.6039], ["F", "1a", 0.1304, 0.7533, 0.1328], ["F", "1a", 0.2192, 0.4861, 0.5008], ["F", "1a", 0.282, 0.6064, 0.2093], ["F", "1a", 0.3514, 0.7146, 0.0296], ["F", "1a", 0.3783, 0.2323, 0.985], ["F", "1a", 0.4295, 0.3795, 0.5787], ["F", "1a", 0.4728, 0.0338, 0.0124], ["F", "1a", 0.6374, 0.4655, 0.2475], ["F", "1a", 0.7149, 0.7529, 0.2171], ["F", "1a", 0.7837, 0.3853, 0.4921], ["F", "1a", 0.9276, 0.9551, 0.4297], ["F", "1a", 1.0117, 0.588, 0.6989]], "relaxed_in": "r²SCAN+rVV10", "starting_structure": "a measured one from the Crystallography Open Database"}, "values": {"electron_mass_mₑ": 11, "electron_masses_by_direction_mₑ": {"at 16° from c": 7.1, "at 17° from the normal to the bc plane": 10, "at 10° from b": 34}, "electron_density_of_states_mass_mₑ": 6.8, "effective_density_of_conduction_states_at_300_K_per_cm3": 4.5e+20, "conduction_bottom_at": "Γ", "distance_to_the_next_conduction_band_eV": 1.61, "hole_mass_mₑ": 7.8, "hole_masses_by_direction_mₑ": {"at 23° from [10−1]": 5.1, "at 6° from [111]": 9.7, "at 18° from [1−11]": 11}, "hole_density_of_states_mass_mₑ": 5.3, "effective_density_of_valence_states_at_300_K_per_cm3": 3.1e+20, "valence_top_at": "Γ", "distance_to_the_next_valence_band_eV": 0.87}, "ground_state": {"method": "r²SCAN+rVV10", "program": "dft", "energy_above_hull_meV_per_atom": 312, "magnetic_order": "none"}, "notes_on_the_results": {"notes": ["The remaining notes are on the crystal's structure and ground state.", "In our tests on crystals of molecules, so narrow a gap in r²SCAN+rVV10 was typically 25 to 40% narrower than HSE06's, which may itself be too narrow."], "on_the_method": {"known_error": "We have no test on crystals of molecules or on bands as narrow as its electrons' and holes', whose masses depend strongly on the functional, and whose real carriers often hop as small polarons."}}, "run_times": {"this_property": ["r²SCAN+rVV10 single point with band energies, 4 runs (63 atoms, 18 k-points): from 58 s (bands at 50 k-points) to 4.1 min (bands at 320 k-points) on 16 vCPUs (Intel Xeon), summing to 11 min.", "BoltzTraP2, band interpolation and Boltzmann transport (63 atoms, 2 bands, 239 irreducible k-points): 3 s on 4 vCPUs (AMD EPYC).", "Together these used 2.9 vCPU-hours."]}}